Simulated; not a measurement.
{"fragment": "AlBrCl3", "formula": "AlBrCl3", "face": "Al₃Ti(110)", "about": "Part of a network of reactions for the thermal atomic layer deposition of Al3Ti on itself. The slab was cut from the crystal at rev-vdW-DF2's lattice (a = 3.833, c = 8.610 Å), and is 8.1 Å thick, with its lowest 57% of atoms held and Al outermost. In rev-vdW-DF2 it had the lowest surface energy of 23 endings of 9 low-index faces that aren't polar, each in its smallest cell, at chemical potentials midway between those of the film's equilibria with its two neighbouring solids. In rev-vdW-DF2's tests of this slab with Cl, CO and an adatom, a finer k-mesh than the energies' moved an energy of adsorption by up to 0.03 eV (1.9%), a wider cell (where the site was the same) by 0.007 eV (0.5%), and more held layers by 0.07 eV (4.5%), where the percentages are of those energies' mean size.", "method": "Plane-wave PAW DFT. rev-vdW-DF2 made the structures and vibrations, from starts that learned potentials proposed, and r²SCAN+rVV10, optB88-vdW and RPBE are single points on those structures. optB88-vdW is close kin to rev-vdW-DF2, so their agreement shows little, and RPBE has no dispersion, so it binds large fragments too weakly. A star marks what is adsorbed. Each fragment is alone in its cell on a clean face, where a film that grows is crowded and rough. Energies are electronic, with no zero-point energy unless they say so. The slab is Al66Ti18, with its lowest 48 atoms held, in a cell of 1.40 nm² by 27.5 Å, with a dipole correction. Its k-mesh is 2×2 shifted for structures and 3×3 shifted for energies, which are extrapolated from a Gaussian smearing of 0.2 eV. Each energy had a search for lower electronic states. rev-vdW-DF2's also tested for a magnet, and the other methods have spin only where it found one. Free molecules and solids were relaxed in rev-vdW-DF2 too, in cells and meshes of their own, and each method has one cutoff for them and the slab. Atoms count as bonded within 1.22 times the sum of their covalent radii plus 0.1 Å, and hollows of different stacking aren't told apart. Wavenumbers are with the slab held still, so by the reduced mass the stretch of a bond to one of its atoms is too low, by up to about half where that atom is much the lighter.", "search": "The learned potential PET-MAD relaxed 112 starts, which were made by docking it at random sites. It then tried 96 changes to the lowest. Another learned potential relaxed 144 more starts. DFT relaxed 6 of the proposed structures.", "known_errors": ["Against 9 binding energies of H, O and small molecules on Ru, Rh and Ir, derived from measurements, the mean absolute error was 0.33 eV (29% of the mean size) in rev-vdW-DF2, 0.49 (43%) in r²SCAN+rVV10, 0.33 (29%) in optB88-vdW and 0.29 (25%) in RPBE. In rev-vdW-DF2, all of them were too strong. RPBE's error is mostly that of NH₃ and two alkanes, which it binds too weakly or not at all. In rev-vdW-DF2, 7 differences between them of over 0.2 eV (0.61 on average) were 25% off, and 100% had the right sign. So rev-vdW-DF2 missed our pass mark (0.2 eV and 25%, with differences under 50% off and 85% right in sign). Trends between faces are barely tested. No measured case had a halogen, a precursor or a large ligand, or was on Mo or a compound.", "In all 26 whole reactions that were checked against tabulated enthalpies (of metal halides, carbonyls and RuO₄), all four methods put the way from the gaseous precursor to the film too far uphill, by a mean 1.6 to 1.9 eV a molecule (47% to 57% of the mean size). Their spread doesn't show this error, and how it's shared among the steps is unknown.", "A random 75 early fragments were searched again, about three times as hard and from another seed. In rev-vdW-DF2 that found a state over 0.1 eV lower (3% of a mean formation energy) in 6 of them, by at most 0.8 eV. The larger ones among them had had about 50 to 65 starts on PET-MAD, where later ones have 112."], "first_starts_that_became_something_else_on_PET-MAD": {"AlCl3* + Br*": 34, "AlBrCl2* + Cl*": 34, "AlBrCl* + 2 Cl*": 5, "AlCl2* + Br* + Cl*": 1}, "formation_energy_eV": {"reaction": "Al(solid) + HBr(g) + 3 HCl(g) → AlBrCl3* + 2 H2(g)", "rev-vdW-DF2": -5.84, "r²SCAN+rVV10": -6.04, "optB88-vdW": -6.29, "RPBE": -4.73, "range": "1.56 eV, 27% of their mean size (0.45 eV without RPBE)", "signs": "agree"}, "in_rev-vdW-DF2": {"bonded": "Br to 1 Al; Cl to 1 Al", "bonds_to_the_slab_Å": {"Br2–Al(s)": [2.69], "Cl3–Al(s)": [2.52]}, "own_bonds_Å": {"Al1–Br2": 2.39, "Al1–Cl3": 2.23, "Al1–Cl4": 2.1, "Al1–Cl5": 2.14}, "bader_charge_e": -0.91, "bader_charges_e": {"Al1": 2.36, "Br2": -0.8, "Cl3": -0.86, "Cl4": -0.79, "Cl5": -0.83}, "work_function_eV": {"clean": 4.3, "with_it": 5.1}, "largest_move_of_a_slab_atom_Å": 0.12, "wavenumbers_cm-1": "20 25 31 50 56 77 97 110 138 154 177 269 364 448 548", "poses_and_their_eV_above_it_on_the_structures_mesh": [["Br to 1 Al; Cl to 1 Al", 0.0], ["Cl to 1 Al (×2)", 0.02]], "structure_Å": "Al1 0.00 0.00 3.50; Br2 1.06 -2.02 2.77; Cl3 1.13 1.70 2.60; Cl4 0.23 0.11 5.59; Cl5 -2.01 0.07 2.76; Al(s) 0.89 -2.30 0.10; Al(s) 0.89 1.90 0.11"}, "doubts": ["Some of these results are doubtful; see the notes after them."], "notes_on_the_results": {"doubts": ["In DFT 3 of its 6 starts didn't stay whole, and the lowest of those became AlCl3* + Br*, so this minimum may be a high and short-lived one, whose energy is no guide to how strongly the face binds it."]}, "run_times": ["a search for a fragment's poses with the learned potential PET-MAD (89 atoms): 634 s on 16 vCPUs (AMD EPYC).", "relaxations with a learned potential, and not DFT (89 atoms): 25 s on one shared H100.", "rev-vdW-DF2 relaxation of a slab, 7 runs (84 to 89 atoms): 22 to 594 s each on 16 vCPUs (AMD EPYC, Intel Xeon).", "rev-vdW-DF2 single point on a slab, with a search for lower electronic states, 4 runs (84 to 89 atoms): 15 to 754 s each on 16 vCPUs (AMD EPYC, Intel Xeon).", "r²SCAN+rVV10 single point on a slab, with a search for lower electronic states, 2 runs (84 to 89 atoms): 85 to 107 s each on 16 vCPUs (AMD EPYC).", "optB88-vdW single point on a slab, with a search for lower electronic states, 2 runs (84 to 89 atoms): 29 to 37 s each on 16 vCPUs (AMD EPYC).", "RPBE single point on a slab, with a search for lower electronic states, 2 runs (84 to 89 atoms): 21 to 107 s each on 16 vCPUs (AMD EPYC, Intel Xeon).", "rev-vdW-DF2 force constants of an adsorbate by finite differences in the DFT code (89 atoms): 969 s on 16 vCPUs (Intel Xeon)."]}